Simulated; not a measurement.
{"formula": "NiI2", "space_group": "R-3m", "property": "magnetic ordering temperature, exchange couplings and magnons", "method": {"name": "r²SCAN+U+rVV10 (U = 2.4 eV on Ni) fit to collinear orders' energies, with a classical Monte Carlo", "program": "The DFT code and UppASD 6.0.2", "known_error": "On oxides and fluorides with a U it was mostly too low, and came within a quarter of the measured ordering temperature for 7 of 9 in our first test but only 1 of 11 in a second, where it gave 0.1 to 2 times the measured one, and it was far too high for a ferromagnetic iodide."}, "notes": ["These values belong to the calculated collinear order, which may well not be the real one, and another order would have others.", "The couplings are from the energies of collinear orders, with the relaxed crystal held. 14 runs were made, in cells of up to 12 atoms. The k-meshes have 30 to 64 points.", "The Curie–Weiss temperature is much rougher than an ordering temperature, and can have the wrong sign where couplings compete.", "With the same couplings, quantum spins S would have mean-field and Curie–Weiss temperatures (S + 1)/S times as large as these classical ones.", "With a U the couplings and magnons may still be too strong. Classical spins order too low, which can hide that in the temperature.", "The values leave out spin–orbit coupling.", "The remaining notes are on the crystal's structure and ground state.", "In our tests on five chlorides and bromides, the gap in r²SCAN with a U was up to 1.5 eV too narrow.", "With spin–orbit coupling a gap in r²SCAN+U+rVV10 is usually too narrow, so it needn't be nearer the real one than the gap without.", "r²SCAN+U+rVV10 can choose the wrong magnetic order, or give one to a crystal that really has none."], "caution": "Some of these results are doubtful; see the notes after them.", "structure": {"cell": {"a": 3.948, "c": 19.913}, "sites": [["Ni", "3a", 0, 0, 0], ["I", "6c", 0, 0, 0.2555]], "relaxed_in": "r²SCAN+U+rVV10 (U = 2.4 eV on Ni)", "starting_structure": "a calculated one from the Materials Project"}, "values": {"neel_temperature_K": null}, "ground_state": {"method": "r²SCAN+U+rVV10", "program": "dft", "energy_above_hull_meV_per_atom": 0, "magnetic_order": "antiferromagnetic"}, "notes_on_the_results": {"notes": ["The fit is too poor for any of the figures below to be given as a value. Such a misfit comes from couplings of more than two spins, from orbitals that are filled differently in different orders, or from longer couplings than could be fitted.", "They are fitted to E = −Σ J e·e over pairs of unit vectors, so a positive J favours parallel spins. There are 4 couplings, out to 7.9 Å, which take in those of longer bonds. Of the couplings, 2 are too small to tell from none, and taken as none. The fit misses the energies by 2.4 meV per spin, where those energies span 20 meV per spin. The spins are Ni 2.0 μB, by the orders' net moments.", "The chief couplings in meV, each with the first atom's number of such neighbours: Ni–Ni +3.92 (6 at 3.95 Å), −2.60 (6 at 7.90 Å).", "All of one atom's couplings add up to: Ni +7.90 meV.", "Cooled in UppASD, the model ends in a spiral or canted state, 4.3 meV per spin below this order. That gain is 52.1% of the cooled state's energy. In that state the Ni–Ni pairs at 3.95 Å that are parallel in this order have a mean cosine of +0.54, and the Ni–Ni pairs at 7.90 Å that are parallel in this order have a mean cosine of −0.24. The gain is under twice what the fit misses its own energies by, so it doesn't show which state is really lower.", "In a classical Monte Carlo (UppASD) the cooled state orders at 17 K, against 64 K in mean field. That state isn't the collinear order that was calculated. In one direction its order has next to no stiffness, since its layers or chains are hardly coupled or since couplings cancel, and a lone layer or chain of such spins never quite orders. So the Monte Carlo's figure is only an estimate: the temperature at which the order spreads across the finite sample that was simulated, or across one of its layers. Whether and where the real crystal orders would depend on its anisotropy and on quantum fluctuations, which are left out. The Curie–Weiss temperature is +31 K."]}, "run_times": {"this_property": ["r²SCAN+U+rVV10 single point, 14 runs (spin-polarised): from 5 s (6 atoms, 64 k-points) to 17 s (12 atoms, 36 k-points) on 4 vCPUs (AMD EPYC), summing to 2.8 min.", "UppASD, classical Heisenberg Monte Carlo temperature scan with the model's ground state (2 spins and 12 couplings per cell, supercells of some thousands of spins): 33 s on 16 vCPUs (AMD EPYC).", "Together these used 20 vCPU-minutes."]}}